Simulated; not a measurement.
{"formula": "Y5RuAg4", "space_group": "P4/mmm", "property": "Bader charges", "method": {"name": "r²SCAN, with Bader's analysis of the density", "program": "our DFT code", "known_error": "In our tests on over 100 crystals, our DFT code's and VASP's mean charges of an element differed by 0.01 e in the median, and by about 0.3 e at most, in perchlorates, where our DFT code's match a calculation with all the electrons."}, "notes": ["Sites are numbered by element in the order of the structure's list, and are given only where an element's atoms differ by 0.05 e or more.", "A Bader charge is not an oxidation state: in a salt it's usually smaller, and in an alloy it also counts how the atoms share the space.", "Our own script averages the atoms' charges, and gives any maximum of the density on a bond between two like atoms of a non-metal or metalloid to those atoms.", "Electrons between the atoms, as in an electride, count as an atom's unless the density has a maximum there."], "structure": {"cell": {"a": 3.541, "c": 18.273}, "sites": [["Y", "1a", 0, 0, 0], ["Y", "2g", 0, 0, 0.2037], ["Y", "2g", 0, 0, 0.411], ["Ru", "1d", 0.5, 0.5, 0.5], ["Ag", "2h", 0.5, 0.5, 0.1008], ["Ag", "2h", 0.5, 0.5, 0.3059]], "relaxed_in": "r²SCAN", "starting_structure": "a calculated one from the Alexandria database"}, "values": {"mean_charges_e": {"Y": 1.57, "Ru": -1.87, "Ag": -1.5}, "charges_of_unlike_sites_e": {"Ag1": -1.58, "Ag2": -1.42}, "mean_basin_volumes_Å3": {"Y": 16.6, "Ru": 28.4, "Ag": 29.5}}, "ground_state": {"method": "r²SCAN", "program": "our DFT code", "energy_above_hull_meV_per_atom": 14, "magnetic_order": "none"}, "run_times": {"this_property": ["Our DFT code, r²SCAN single point with Bader charges (10 atoms, 392 k-points): 32 s on 4 vCPUs (AMD EPYC)."]}}